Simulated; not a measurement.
{"formula": "Ag3RuBr2F6", "space_group": "C2/m", "property": "orbital make-up of the electronic states", "method": {"name": "r²SCAN, with Löwdin's projections of the states", "program": "our DFT code", "known_error": "In our tests on 61 crystals, our DFT code and VASP agreed within 0.05 eV on a centre and 1 point on a share nine times in ten, but another choice of orbitals often changes a share by 10 to 60% of itself, and typically moves a centre by 0.1 eV, or by 0.3 for an early metal's d and 0.7 for a metal's p."}, "notes": ["Our DFT code projects the states on free atoms' orbitals, made orthogonal by Löwdin's method, and our own script averages over energy, so counts and shares are approximate.", "A shell's centre is the mean energy of the middle 80% of its filled states, over all its element's atoms, and its marks are the means around their 10% and 90% points. Its count includes its share of the bonds, so a formally empty shell has one too.", "What a shell has below the lowest energy that is counted, as in the 2s bands of N, O and F, is left out, so its count can be short.", "Energies are from the valence-band top, and states are counted down to −12 eV. A shell may have gaps between its marks, so its centre is a mean and needn't be a level. Weight in a distant band can pull a mark far out, and the centre too.", "The shares of the highest filled and the lowest empty state are means over any states that are degenerate with them. Those within 0.3 eV can differ, since a flatter band nearby can outweigh that state.", "The rest of the states lies in shells that aren't named, such as most elements' outer s, or in no orbital, as between the atoms. Most metals' empty p shells aren't projected on, so their neighbours' counts and shares take in part of that weight.", "These states are calculated without spin–orbit coupling, which would split Br 4p.", "The remaining notes are on the crystal's structure and ground state.", "r²SCAN can choose the wrong magnetic order, or give one to a crystal that really has none."], "caution": "The crystal's structure or ground state is in some doubt; see the notes after the results.", "values": {"filled_shells": {"Ag 4d": {"electrons_per_atom": 9.9, "centre_eV": -2.13, "lower_mark_eV": -3.7, "upper_mark_eV": -1.0}, "Ru 4d": {"electrons_per_atom": 5.3, "centre_eV": -5.52, "lower_mark_eV": -7.7, "upper_mark_eV": -1.6}, "Br 4p": {"electrons_per_atom": 5.5, "centre_eV": -2.6, "lower_mark_eV": -4.5, "upper_mark_eV": -0.6}, "F 2p": {"electrons_per_atom": 5.5, "centre_eV": -4.9, "lower_mark_eV": -7.1, "upper_mark_eV": -3.1}}, "shares_within_0.3_eV_of_the_valence_band_top_percent": {"Ag 4d": 44, "Br 4p": 38, "F 2p": 5, "Ru 4d": 4, "the rest": 9}, "shares_within_0.3_eV_of_the_conduction_band_bottom_percent": {"Ru 4d": 63, "F 2p": 28, "Ag 4d": 4, "Br 4p": 3, "the rest": 2}, "shares_of_the_highest_filled_state_percent": {"Br 4p": 46, "Ag 4d": 45, "F 2p": 2, "the rest": 7}, "shares_of_the_lowest_empty_state_percent": {"Ru 4d": 62, "F 2p": 27, "Ag 4d": 5, "Br 4p": 3, "the rest": 3}}, "structure": {"cell": {"a": 13.509, "b": 6.873, "c": 4.706, "beta": 90.43}, "sites": [["Ag", "2a", 0, 0, 0], ["Ag", "4f", 0.25, 0.25, 0.5], ["Ru", "2d", 0, 0.5, 0.5], ["Br", "4i", 0.1883, 0, 0.1316], ["F", "4i", 0.3857, 0, 0.725], ["F", "8j", 0.0599, 0.3037, 0.721]], "relaxed_in": "r²SCAN", "starting_structure": "a calculated one from the Alexandria database"}, "ground_state": {"method": "r²SCAN", "program": "our DFT code", "energy_above_hull_meV_per_atom": 0, "magnetic_order": "antiferromagnetic"}, "notes_on_the_results": {"notes": ["The remaining notes are on the crystal's structure and ground state.", "Without a U, the gap in r²SCAN of a compound with moments on an open d shell can be several times too narrow.", "The ground state leaves out spin–orbit coupling, which is strong on Ru, and can change or remove the moments, and with them the order and any gap."]}, "run_times": {"this_property": ["Our DFT code, r²SCAN single point with density of states (24 atoms, 6×6×6 k-mesh, 10×10×10 k-mesh for the density of states, spin-polarised): 7.0 min on 16 vCPUs (Intel Xeon)."]}}